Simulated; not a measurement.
{"formula": "IrAt3", "space_group": "C2/m", "property": "Mössbauer parameters", "of": {"nucleus": "193Ir"}, "method": {"name": "r²SCAN+rVV10", "program": "dft", "known_error": "These runs use's own PAW data, which differ from the ground state's."}, "notes": ["Spin–orbit coupling is left out, which can move the gradients at and beside Ir and At. In our tests it moved some heavy elements' by next to nothing, and Bi's in Bi₂Se₃ by over half.", "The remaining notes are on the crystal's structure and ground state.", "Nearly all the compounds of At from which the hull is built are copies of like elements' compounds, so a missing competing phase is likelier than usual.", "Spin–orbit coupling, left out unless a result names it, is strong in At. In our r²SCAN tests it raised four astatides' formation energies by 0.2 eV per At atom, lowered KAtF₄'s by as much, and narrowed the astatides' gaps by up to 0.9 eV.", "The ground state's two gaps alone don't show whether spin–orbit coupling has inverted the bands.", "With spin–orbit coupling a gap in r²SCAN+rVV10 is usually too narrow, unless the bands are inverted, so it needn't be nearer the real one than the gap without."], "caution": "The crystal's structure or ground state is in some doubt; see the notes after the results.", "values": {"sites": {"Ir": {"isomer_shift_mm_per_s": -1.48, "quadrupole_splitting_mm_per_s": 0.58, "Vzz_1e21_V_per_m2": 3.75, "asymmetry": 0.08, "Vzz_axis": "at 53° to its shortest bond (to At)"}}}, "structure": {"cell": {"a": 7.024, "b": 12.168, "c": 6.975, "beta": 107.86}, "sites": [["Ir", "4g", 0, 0.1666, 0], ["At", "4i", 0.2198, 0, 0.2363], ["At", "8j", 0.2464, 0.3242, 0.2335]], "relaxed_in": "r²SCAN+rVV10", "starting_structure": "a guess, made by putting other elements into another crystal's structure, with its cell estimated from like compounds, by learned potentials and a fit to DFT's volumes"}, "ground_state": {"method": "r²SCAN+rVV10", "program": "dft", "energy_above_hull_meV_per_atom": null, "magnetic_order": "none"}, "notes_on_the_results": {"notes": ["The parameters are for atoms at rest. Velocities are for the γ ray of 73 keV. The splitting has the sign of eQVzz, for the ground level's tabulated quadrupole moment Q of +751 mb (Stone, IAEA, INDC(NDS)-0833, 2021).", "By Löwdin's projections in the DFT code, Ir's d orbitals hold 8.10 electrons, and dxy + dx²−y² − (dxz + dyz)/2 − dz² is +0.02, with z along the axis of Vzz. These counts move charge from anions to cations, so they compare only between sites with like neighbours, and to about 0.03 electron. A positive imbalance makes Vzz more positive, but uneven p orbitals, which aren't counted, often outweigh it.", "The isomer shift is against Ir metal, from the density at the nucleus by a straight line that is fitted to the measured shifts of 7 sites. So few sites make the known error itself unsure, and five of them are complex ions, which we calculated in salts of our own choice.", "The remaining notes are on the crystal's structure and ground state.", "At its size, the gap in r²SCAN+rVV10 is typically 20 to 40% too narrow, by our tests, and can be under half the real one.", "We don't give the energy above the hull, which is in doubt."]}, "run_times": {"this_property": ["r²SCAN+rVV10 single point with electric field gradients (8 atoms, 135 k-points): 13 s on 4 vCPUs (Intel Xeon).", "r²SCAN+rVV10 single point (8 atoms, 135 k-points): 47 s on 4 vCPUs (Intel Xeon).", "Together these used 4.0 vCPU-minutes."]}}